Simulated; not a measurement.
{"material": "a (111) superlattice of perovskite CaTiO₃ and CaZrO₃, with 2 and 2 planes of cations in turn, stress-free", "wanted": "its permittivity, soft modes and gap, as a capacitor's dielectric", "series": ["a (111) superlattice of perovskite CaTiO₃ and CaZrO₃, stress-free: the number of planes of each changes", "a (111) superlattice of perovskite CaTiO₃ and another oxide, with 2 and 2 planes of cations in turn, stress-free: that oxide changes"], "method": "Plane-wave PAW DFT in VASP 6.6.1 (a patched build, r10), at 0 K and without spin, in a neutral periodic cell, Ca₈Ti₄Zr₄O₂₄. It has a cutoff of 600 eV, mostly the GW potentials, a correction for Pulay stress, and 8 k-points, moved a quarter of a step off Γ. The learned potential PET-MAD searched for distortions from 34 shaken starts, and PBEsol relaxed its lowest 2 minima and went on from the lowest. Each functional relaxed the atoms and the lattice itself, and went on downhill wherever a vibration at Γ was unstable, alone or with a strain, whose stiffness was taken from the learned potential. So only distortions with this cell's period were tried. Force constants are by central differences: along all 117 directions in PBEsol, and along the soft and polar ones (17 in r²SCAN+rVV10 and 19 in the LDA) in the others, with PBEsol's between the rest. Optical permittivities and Born charges are by perturbation theory, which VASP doesn't have for meta-GGAs. So each permittivity that is labelled r²SCAN+rVV10 has that functional's structure and forces, but PBEsol's optical part and Born charges on that structure. For fields of 1 MV/cm, the atoms are relaxed at fixed strain under the field's forces on their zero-field Born charges, with the symmetry that the field leaves. Gaps are on a finer mesh through Γ. A hybrid's is for the r²SCAN+rVV10 structure, as PBEsol's gap there plus the hybrid's change from it on a coarse mesh. The dielectric-dependent hybrid is PBE0 with its share of exact exchange set to 1 over PBEsol's mean optical permittivity there.", "definitions": "Permittivities are relative and at fixed strain, for one domain with classical ions at 0 K, and have no part from moving walls, hopping defects or carriers. a, b and c are the conventional axes of the ideal perovskite structure, as this cell deforms them. Where it shears them, values along a, b and c are along the three perpendicular directions that lie nearest to them. A mean is a third of the trace. A numerical range is for every force constant being 0.1 eV/Å² stiffer or softer, and a permittivity is given as over a value where a direction that carries a dipole is too flat to resolve. The permittivity between two fields is the change in electric displacement over the change in field, each applied to the relaxed cell. An axis's soft mode is the lowest transverse vibration that gives at least a tenth of the ions' permittivity along it, or else the one that gives most. Where several give about a tenth, a slight change in the forces can change which that is. A negative frequency is an imaginary one. A polar distortion is one that allows a polarisation which the ions on their ideal sites wouldn't, and may be only a dopant's off-centring. Shifts are from the nearest ideal sites, less the anions' mean shift. Their polarisation has no part from the electrons, and includes that of the atoms that move around a dopant or vacancy, which isn't ferroelectricity. Space groups hold within 0.012 Å, and coordinations are Hoppe's effective ones. A cell's framework is the bonds of the cations on Ti's sites, up to 1.3 times each one's mean length. The cell counts as its phase while it keeps most of the ideal framework's bonds, gains few others, and keeps roughly its shape, so it may be tilted, distorted, or rebuilt around a dopant.", "known_errors": ["Against measurements, where the first method is judged by marks that were set beforehand. In these checks alone, a cell with any polar distortion counts as having a 1/ε of 0, since none of the measured crystals is ferroelectric.", "1/ε of titanates and KTaO₃ at room temperature, in r²SCAN+rVV10, PBEsol and the LDA: 5 values are off by a mean 46%, 61% and 32%, or with signs −43%, −61% and −12% (mark 20%). That misses. Scored again afterwards, with each polar cell's own permittivity: 5 values are off by a mean 36%, 42% and 32%, or with signs −33%, −41% and −12%.", "1/ε of rutile, titanates and BaZrO₃ under 50 K, in r²SCAN+rVV10, PBEsol and the LDA: 6 values are off by a mean 32%, 49% and 31%, or with signs −27%, −49% and −2.7% (mark 20%). That misses.", "1/ε between undoped oxides or their axes, in r²SCAN+rVV10, PBEsol and the LDA: 20 changes are off by 23%, 24% and 26% of their mean size (mark 50%); the sign is right in 20, 20 and 20 of 20 (mark 80%). That passes. Scored again afterwards, with each polar cell's own permittivity: 20 changes are off by 24%, 26% and 26% of their mean size; the sign is right in 20, 19 and 20 of 20.", "Whether a crystal, alloy or strained film is ferroelectric when cold, in r²SCAN+rVV10, PBEsol and the LDA: it's right in 17, 15 and 17 of 19 (mark 80%). That passes.", "SrTiO₃'s permittivity between ±1 MV/cm at room temperature, from a fit that is probably extrapolated, and which of two directions in rutile a field lowers more, in r²SCAN+rVV10, PBEsol and the LDA: 1 value is off by 39%, 54% and 17%, or with signs 39%, 54% and 17% (mark 30%); the sign is right in 1, 1 and 1 of 1 (mark 100%). That misses.", "Undoped oxides' soft modes at room temperature, in r²SCAN+rVV10, PBEsol and the LDA: 11 values are off by a mean 17%, 27% and 15%, or with signs −14%, −27% and −9% (mark 15%). That misses.", "Undoped oxides' lattice constants at room temperature, in r²SCAN+rVV10, PBEsol and the LDA: 12 values are off by a mean 0.2%, 0.3% and 1.2%, or with signs −0.2%, −0.3% and −1.2% (mark 0.5%). That passes.", "Undoped oxides' optical permittivity, which for the first method is PBEsol's on its structure, in r²SCAN+rVV10, PBEsol and the LDA: 7 values are off by a mean 15%, 16% and 15%, or with signs 15%, 16% and 15% (mark 10%). That misses.", "Undoped oxides' gaps, mostly optical ones, in HSE06, the dielectric-dependent hybrid, r²SCAN+rVV10, PBEsol and the LDA: 18 values are off by a mean 8%, 6%, 29%, 42% and 40%, or with signs −2.6%, 3.0%, −29%, −42% and −40% (mark 10%); 11 changes are off by 38%, 20%, 38%, 48% and 43% of their mean size (mark 50%); the sign is right in 10, 11, 10, 9 and 10 of 11 (mark 80%). That passes.", "No superlattice has a check against measurements.", "Undoped CaTiO₃'s permittivity in r²SCAN+rVV10 is about 290 to 590 along its axes, against a measured 170 at room temperature (quoted by Železný and others).", "A ferroelectric cell's permittivity is that of one frozen domain. So a dopant or strain that makes it more polar can lower it here, and yet raise it at room temperature, by bringing the Curie point nearer. No such permittivity has a check against measurements.", "A finer k-mesh moved a soft mode's force constant by up to 0.1 eV/Å² in rutile, anatase and SrTiO₃, which is about 3% of a permittivity of 100, and 30% of one of 1,000. Equivalent axes can differ by as much. Four cases were repeated whole on finer meshes, which moved their gaps by under 1%.", "In the first 63 repeats in Quantum ESPRESSO, with other potentials, PBEsol's 1/ε differed by a median 3%. Soft crystals differed more: KTaO₃'s permittivity was about 330 here and 2,500 there, and BaO's 109 and 75.", "The learned potential slightly favours polar forms. Of the first 135 cells that were searched again from another seed, two ended lower, by 1 and 4 meV per formula unit. "], "static_permittivity_normal_to_the_layers": {"r²SCAN+rVV10": 67.0, "PBEsol": 76.4, "LDA": 59.0}, "static_permittivity_along_a_b_c": {"r²SCAN+rVV10": [77.8, 77.8, 90.2], "PBEsol": [89.0, 89.0, 106], "LDA": [61.5, 61.5, 73.9]}, "mean_static_permittivity": {"r²SCAN+rVV10": 81.9, "PBEsol": 94.7, "LDA": 65.7}, "principal_static_permittivities": {"r²SCAN+rVV10": [65.8, 85.3, 94.7], "PBEsol": [75.3, 95.8, 113], "LDA": [57.2, 64.4, 75.4]}, "optical_permittivity_along_a_b_c": {"PBEsol on the r²SCAN+rVV10 structure": [5.41, 5.41, 5.36], "PBEsol": [5.41, 5.41, 5.36], "LDA": [5.42, 5.42, 5.37]}, "normal to the layers": {"static_permittivity's_numerical_range": {"r²SCAN+rVV10": [63.8, 70.9], "PBEsol": [72.0, 81.8], "LDA": [56.4, 62.2]}, "permittivity_between_fields_of_±1_MV_per_cm": {"r²SCAN+rVV10": 66.6, "PBEsol": 75.3, "LDA": 59.1}, "polarisation_gained_in_each_field_uC_per_cm2": {"r²SCAN+rVV10": [5.87, 5.74], "PBEsol": [6.63, 6.52], "LDA": [5.24, 5.05]}, "energy_stored_in_each_field_J_per_cm3": {"r²SCAN+rVV10": [2.93, 2.84], "PBEsol": [3.29, 3.22], "LDA": [2.63, 2.49]}}, "soft_mode_along_a_b_c_per_cm": {"r²SCAN+rVV10": [121, 121, 100], "PBEsol": [113, 113, 93], "LDA": [129, 129, 99]}, "its_share_of_the_ions'_permittivity": {"r²SCAN+rVV10": [0.18, 0.18, 0.23], "PBEsol": [0.13, 0.13, 0.35], "LDA": [0.15, 0.15, 0.24]}, "the_cell's_lowest_and_highest_optical_vibration_per_cm": {"PBEsol": [93, 787]}, "gap_eV": {"r²SCAN+rVV10": 3.26, "PBEsol": 2.85, "LDA": 2.87, "HSE06": 4.44, "dielectric-dependent hybrid": 4.57}, "dielectric-dependent_hybrid's_share_of_exact_exchange": 0.185, "space_group": {"r²SCAN+rVV10": "Pc, barely polar", "PBEsol": "Pc, barely polar", "LDA": "Pc, barely polar"}, "a_b_c_A": {"r²SCAN+rVV10": [3.912, 3.912, 3.898], "PBEsol": [3.906, 3.906, 3.891], "LDA": [3.87, 3.87, 3.852]}, "angles_deg": {"r²SCAN+rVV10": [89.8, 89.8, 91.6], "PBEsol": [89.8, 89.8, 91.6], "LDA": [89.8, 89.8, 91.8]}, "volume_per_formula_unit_A3": {"r²SCAN+rVV10": 59.63, "PBEsol": 59.32, "LDA": 57.64}, "mean_polar_shift_of_Ti_along_a_b_c_A": {"r²SCAN+rVV10": [0.008, 0.008, -0.019], "PBEsol": [0.006, 0.006, -0.015], "LDA": [0.007, 0.007, -0.02]}, "polarisation_of_the_ions'_shifts_by_formal_charges_uC_per_cm2": {"r²SCAN+rVV10": 0.2, "PBEsol": 0.6, "LDA": 0.6}, "mean_angle_at_the_anions_that_join_octahedra_deg": {"r²SCAN+rVV10": 149.2, "PBEsol": 149.0, "LDA": 148.2}, "what_explains_them_in_r²SCAN+rVV10": {"by_element": {"Ca": {"mean_bond_A": 2.448, "shortest_bond_A": 2.293, "coordination": 6.9, "largest_shift_A": 0.37, "mean_PBEsol_born_charge_along_a_b_c_e": [2.44, 2.44, 2.38]}, "Ti": {"mean_bond_A": 1.972, "shortest_bond_A": 1.935, "coordination": 6.0, "largest_shift_A": 0.03, "mean_PBEsol_born_charge_along_a_b_c_e": [6.45, 6.45, 6.48]}, "Zr": {"mean_bond_A": 2.08, "shortest_bond_A": 2.055, "coordination": 6.0, "largest_shift_A": 0.04, "mean_PBEsol_born_charge_along_a_b_c_e": [6.21, 6.21, 6.11]}, "O": {"largest_shift_A": 0.69, "mean_PBEsol_born_charge_along_a_b_c_e": [-2.92, -2.92, -2.89]}}, "framework's_bonds": {"ideal": 48, "lost": 0, "new": 0}, "valence_edge": {"over_the_mean_potential_at_the_oxygen_cores_eV": 121.71, "elements'_shares": {"O": 0.94}}, "conduction_edge": {"over_the_mean_potential_at_the_oxygen_cores_eV": 124.97, "elements'_shares": {"Ti": 0.82, "Zr": 0.09, "O": 0.06}}}, "changes": {"from": "perovskite CaTiO₃, stress-free", "1000 over the mean static permittivity": {"r²SCAN+rVV10": 10.2, "PBEsol": 10.4, "LDA": 10.0, "methods_agree_on_the_sign": "yes", "note": "In PBEsol this change is only an estimate, since a direction in the cell that it's compared with is too flat to resolve. With a force constant of 0.02 eV/Å² there, 1000 over that cell's permittivity is 0.2, but it could be from 0 to 0.9."}, "the gap, in eV": {"r²SCAN+rVV10": 0.42, "PBEsol": 0.42, "LDA": 0.45, "HSE06": 0.47, "dielectric-dependent hybrid": 0.71, "methods_agree_on_the_sign": "yes"}}, "r²SCAN+rVV10_structure": {"cell_A": [[3.965, -3.965, 0.0], [3.873, 3.873, 7.811], [-3.844, -3.844, 7.782]], "fractional_positions": {"Ca": "0.5461 0.0129 0.4986; 0.4458 0.2555 0.7402; 0.9539 0.0129 0.9986; 0.0542 0.2555 0.2402; 0.9490 0.4750 0.5130; 0.0468 0.7570 0.7485; 0.5510 0.4750 0.0130; 0.4532 0.7570 0.2485", "Ti": "0.0016 0.1262 0.6216; 0.9981 0.3736 0.8737; 0.4984 0.1262 0.1216; 0.5019 0.3736 0.3737", "Zr": "0.4996 0.6224 0.6288; 0.5003 0.8769 0.8761; 0.0004 0.6224 0.1288; 0.9997 0.8769 0.3761", "O": "0.9696 0.0555 0.4543; 0.2856 0.0052 0.6971; 0.0234 0.2126 0.7821; 0.8032 0.9603 0.7441; 0.5304 0.0555 0.9543; 0.2144 0.0052 0.1971; 0.6968 0.9603 0.2441; 0.4766 0.2126 0.2821; 0.2139 0.2906 0.4966; 0.7042 0.2486 0.5417; 0.5310 0.5380 0.4514; 0.1937 0.4933 0.7057; 0.7099 0.4428 0.7542; 0.4607 0.6920 0.8116; 0.2861 0.2906 0.9966; 0.9690 0.5380 0.9514; 0.3063 0.4933 0.2057; 0.0393 0.6920 0.3116; 0.3065 0.8079 0.5032; 0.7958 0.2486 0.0417; 0.7901 0.4428 0.2542; 0.7991 0.7537 0.5574; 0.1935 0.8079 0.0032; 0.7009 0.7537 0.0574"}}, "run_times": ["a search with the learned potential PET-MAD, 3 runs (20 to 40 atoms): 64 to 251 s each on 16 vCPUs (AMD EPYC).", "PBEsol relaxation in VASP, 3 runs (40 atoms): 227 to 289 s each on 32 vCPUs (AMD EPYC, Intel Xeon).", "PBEsol forces on displaced atoms in VASP, 7 runs (40 atoms): 1,166 to 2,264 s each on 32 vCPUs (AMD EPYC, Intel Xeon).", "r²SCAN+rVV10 relaxation in VASP (40 atoms): 758 s on 32 vCPUs (AMD EPYC).", "PBEsol permittivity and Born charges by perturbation theory in VASP, 2 runs (40 atoms): 1,791 to 1,995 s each on 32 vCPUs (AMD EPYC, Intel Xeon).", "r²SCAN+rVV10 forces on displaced atoms in VASP, 4 runs (40 atoms): 898 to 1,208 s each on 32 vCPUs (AMD EPYC).", "r²SCAN+rVV10 relaxation under constant forces in VASP, 2 runs (40 atoms): 842 to 1,438 s each on 32 vCPUs (AMD EPYC).", "r²SCAN+rVV10 levels on a fine mesh in VASP (40 atoms): 1,096 s on 32 vCPUs (Intel Xeon).", "PBEsol relaxation under constant forces in VASP, 2 runs (40 atoms): 379 to 407 s each on 32 vCPUs (AMD EPYC).", "PBEsol levels on a fine mesh in VASP, 2 runs (40 atoms): 377 to 622 s each on 32 vCPUs (AMD EPYC, Intel Xeon).", "LDA relaxation in VASP (40 atoms): 490 s on 32 vCPUs (AMD EPYC).", "LDA forces on displaced atoms in VASP, 3 runs (40 atoms): 197 to 1,050 s each on 32 vCPUs (AMD EPYC, Intel Xeon).", "LDA permittivity and Born charges by perturbation theory in VASP (40 atoms): 3,546 s on 32 vCPUs (Intel Xeon).", "LDA relaxation under constant forces in VASP, 2 runs (40 atoms): 315 to 379 s each on 32 vCPUs (AMD EPYC).", "LDA levels on a fine mesh in VASP (40 atoms): 458 s on 32 vCPUs (AMD EPYC).", "HSE06 single point in VASP, 3 runs (20 to 40 atoms): 455 to 2,272 s each on 32 vCPUs (AMD EPYC).", "dielectric-dependent hybrid single point in VASP (40 atoms): 933 s on 32 vCPUs (AMD EPYC).", "PBEsol relaxation in VASP, 4 runs (20 atoms): 86 to 145 s each on 16 vCPUs (AMD EPYC, Intel Xeon).", "PBEsol forces on displaced atoms in VASP, 4 runs (20 atoms): 560 to 636 s each on 16 vCPUs (AMD EPYC).", "r²SCAN+rVV10 relaxation in VASP, 2 runs (20 atoms): 630 to 686 s each on 16 vCPUs (AMD EPYC).", "PBEsol permittivity and Born charges by perturbation theory in VASP, 2 runs (20 atoms): 764 to 872 s each on 16 vCPUs (AMD EPYC).", "r²SCAN+rVV10 forces on displaced atoms in VASP, 5 runs (20 atoms): 498 to 1,066 s each on 16 vCPUs (AMD EPYC, Intel Xeon).", "LDA relaxation in VASP, 2 runs (20 atoms): 141 to 154 s each on 16 vCPUs (AMD EPYC).", "LDA forces on displaced atoms in VASP, 3 runs (20 atoms): 151 to 623 s each on 16 vCPUs (AMD EPYC).", "PBEsol levels on a fine mesh in VASP, 2 runs (20 atoms): 107 to 126 s each on 16 vCPUs (AMD EPYC, Intel Xeon)."]}